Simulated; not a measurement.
{"formula": "Sc2Pt3In", "space_group": "P-3m1", "property": "orbital make-up of the electronic states", "method": {"name": "r²SCAN, with Löwdin's projections of the states", "program": "our DFT code", "known_error": "In our tests on 61 crystals, our DFT code and VASP agreed within 0.05 eV on a centre and 1 point on a share nine times in ten, but another choice of orbitals often changes a share by 10 to 60% of itself, and typically moves a centre by 0.1 eV, or by 0.3 for an early metal's d and 0.7 for a metal's p."}, "notes": ["Our DFT code projects the states on free atoms' orbitals, made orthogonal by Löwdin's method, and our own script averages over energy, so counts and shares are approximate.", "A shell's centre is the mean energy of the middle 80% of its filled states, over all its element's atoms, and its marks are the means around their 10% and 90% points. Its count includes its share of the bonds, so a formally empty shell has one too.", "Energies are from the Fermi level, and states are counted down to −12 eV, or −17 for Sc 3d, In 5s and In 5p. A shell may have gaps between its marks, so its centre is a mean and needn't be a level. Weight in a distant band can pull a mark far out, and the centre too.", "Densities of states are of both spins, and are converged to about 5%, except beside narrow peaks and in dips. Those at the Fermi level are averaged over about 0.1 eV, so beside a steep edge they take in its tail.", "The rest of the states lies in shells that aren't named, such as most elements' outer s, or in no orbital, as between the atoms. Most metals' empty p shells aren't projected on, so their neighbours' counts and shares take in part of that weight.", "The d shell of Sc is wide enough to take in part of the neighbours' states, so its weight in the filled states and at the Fermi level can be too high.", "These states are calculated without spin–orbit coupling, which would split In 5p and Pt 5d."], "values": {"filled_shells": {"Sc 3d": {"electrons_per_atom": 1.8, "centre_eV": -3.04, "lower_mark_eV": -5.4, "upper_mark_eV": -0.4}, "Pt 5d": {"electrons_per_atom": 9.0, "centre_eV": -3.56, "lower_mark_eV": -4.9, "upper_mark_eV": -2.0}, "In 5s": {"electrons_per_atom": 1.2, "centre_eV": -6.61, "lower_mark_eV": -8.7, "upper_mark_eV": -1.5}, "In 5p": {"electrons_per_atom": 2.4, "centre_eV": -3.82, "lower_mark_eV": -6.4, "upper_mark_eV": -0.6}}, "states_at_the_fermi_level_per_eV_per_atom": 0.46, "mean_states_per_eV_per_atom_in_ranges_from_the_fermi_level": {"−1.5 to 0 eV": 0.43, "−0.3 to 0 eV": 0.44, "0 to 0.3 eV": 0.44, "0 to 1.5 eV": 0.57}, "shares_at_the_fermi_level_percent": {"Sc 3d": 33, "Pt 5d": 30, "In 5p": 15, "In 5s": 3, "the rest": 20}, "states_at_the_fermi_level_per_eV_per_atom_of_its_element": {"Sc 3d": 0.45, "Pt 5d": 0.28, "In 5s": 0.074, "In 5p": 0.4}}, "structure": {"cell": {"a": 4.629, "c": 11.391}, "sites": [["Sc", "1a", 0, 0, 0], ["Sc", "1b", 0, 0, 0.5], ["Sc", "2d", "1/3", "2/3", 0.1724], ["Pt", "2c", 0, 0, 0.2439], ["Pt", "2d", "1/3", "2/3", 0.4229], ["Pt", "2d", "1/3", "2/3", 0.9265], ["In", "2d", "1/3", "2/3", 0.6691]], "relaxed_in": "r²SCAN", "starting_structure": "a calculated one from the Alexandria database"}, "ground_state": {"method": "r²SCAN", "program": "our DFT code", "energy_above_hull_meV_per_atom": 8, "magnetic_order": "none"}, "notes_on_the_results": {"notes": ["Within 1.5 eV of the Fermi level the density of states, per eV and atom and averaged over about 0.1 eV, is highest (0.78) at +1.35 eV. Within 1.5 eV of the Fermi level it is lowest (0.22) at −1.10 eV.", "The remaining notes are on the crystal's structure and ground state.", "The crystal lies 8 meV per atom above another structure of this formula, one from our own calculations in space group P-3m1 too but with its atoms arranged differently."]}, "run_times": {"this_property": ["Our DFT code, r²SCAN single point with density of states (12 atoms, 243 k-points, 1,536-point k-mesh for the density of states): 20 s on 16 vCPUs (AMD EPYC)."]}}